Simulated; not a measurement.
{"formula": "NaZnInF4", "space_group": "P2_1/m", "property": "Bader charges", "method": {"name": "r²SCAN, with Bader's analysis of the density", "program": "our DFT code", "known_error": "In our tests on over 100 crystals, our DFT code's and VASP's mean charges of an element differed by 0.01 e in the median, and by about 0.3 e at most, in perchlorates, where our DFT code's match a calculation with all the electrons."}, "notes": ["A Bader charge is not an oxidation state: in a salt it's usually smaller, and in an alloy it also counts how the atoms share the space.", "Our own script averages the atoms' charges, and gives any maximum of the density on a bond between two like atoms of a non-metal or metalloid to those atoms.", "The remaining notes are on the crystal's structure and ground state.", "The gap of a halide in r²SCAN is typically 25 to 35% too narrow, by our tests."], "structure": {"cell": {"a": 5.039, "b": 5.346, "c": 7.745, "beta": 95.01}, "sites": [["Na", "2e", 0.2179, 0.25, 0.4756], ["Zn", "2e", 0.7176, 0.25, 0.1379], ["In", "2e", 0.8102, 0.25, 0.8229], ["F", "2e", 0.3628, 0.25, 0.2034], ["F", "2e", 0.6441, 0.25, 0.5754], ["F", "4f", 0.1009, 0.0068, 0.7142]], "relaxed_in": "r²SCAN", "starting_structure": "a calculated one from the Alexandria database"}, "values": {"mean_charges_e": {"Na": 0.91, "Zn": 1.05, "In": 1.22, "F": -0.8}, "mean_basin_volumes_Å3": {"Na": 8.3, "Zn": 14.3, "In": 21.3, "F": 15.0}}, "ground_state": {"method": "r²SCAN", "program": "our DFT code", "energy_above_hull_meV_per_atom": 43, "magnetic_order": "none"}, "run_times": {"this_property": ["Our DFT code, r²SCAN single point with Bader charges (14 atoms, 200 k-points): 42 s on 4 vCPUs (Intel Xeon)."]}}